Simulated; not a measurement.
{"formula": "Mg2NiCuGa4", "space_group": "Amm2", "property": "orbital make-up of the electronic states", "method": {"name": "r²SCAN, with Löwdin's projections of the states", "program": "our DFT code", "known_error": "In our tests on 61 crystals, our DFT code and VASP agreed within 0.05 eV on a centre and 1 point on a share nine times in ten, but another choice of orbitals often changes a share by 10 to 60% of itself, and typically moves a centre by 0.1 eV, or by 0.3 for an early metal's d and 0.7 for a metal's p."}, "notes": ["Our DFT code projects the states on free atoms' orbitals, made orthogonal by Löwdin's method, and our own script averages over energy, so counts and shares are approximate.", "A shell's centre is the mean energy of the middle 80% of its filled states, over all its element's atoms, and its marks are the means around their 10% and 90% points. Its count includes its share of the bonds, so a formally empty shell has one too.", "Energies are from the Fermi level, and states are counted down to −12 eV, or −17 for Ga 4s and Ga 4p. A shell may have gaps between its marks, so its centre is a mean and needn't be a level. Weight in a distant band can pull a mark far out, and the centre too.", "Densities of states are of both spins, and are converged to about 5%, except beside narrow peaks and in dips. Those at the Fermi level are averaged over about 0.1 eV, so beside a steep edge they take in its tail.", "The rest of the states lies in shells that aren't named, such as most elements' outer s, or in no orbital, as between the atoms. Most metals' empty p shells aren't projected on, so their neighbours' counts and shares take in part of that weight."], "structure": {"cell": {"a": 6.828, "b": 3.955, "c": 9.201}, "sites": [["Mg", "2a", 0, 0, 0], ["Mg", "2b", 0.5, 0, 0.1385], ["Ni", "2a", 0, 0, 0.2847], ["Cu", "2b", 0.5, 0, 0.8524], ["Ga", "4c", 0.1921, 0, 0.7091], ["Ga", "4c", 0.2993, 0, 0.4276]], "relaxed_in": "r²SCAN", "starting_structure": "a calculated one from the Open Quantum Materials Database"}, "values": {"filled_shells": {"Ni 3d": {"electrons_per_atom": 9.0, "centre_eV": -2.07, "lower_mark_eV": -3.2, "upper_mark_eV": -1.1}, "Cu 3d": {"electrons_per_atom": 9.7, "centre_eV": -3.93, "lower_mark_eV": -4.8, "upper_mark_eV": -3.0}, "Ga 4s": {"electrons_per_atom": 1.2, "centre_eV": -6.68, "lower_mark_eV": -10.0, "upper_mark_eV": -2.0}, "Ga 4p": {"electrons_per_atom": 2.6, "centre_eV": -3.65, "lower_mark_eV": -8.1, "upper_mark_eV": -0.7}}, "states_at_the_fermi_level_per_eV_per_atom": 0.25, "mean_states_per_eV_per_atom_in_ranges_from_the_fermi_level": {"−1.5 to 0 eV": 0.42, "−0.3 to 0 eV": 0.27, "0 to 0.3 eV": 0.23, "0 to 1.5 eV": 0.23}, "shares_at_the_fermi_level_percent": {"Ga 4p": 54, "Ni 3d": 17, "Ga 4s": 10, "Cu 3d": 3, "the rest": 16}, "states_at_the_fermi_level_per_eV_per_atom_of_its_element": {"Ni 3d": 0.33, "Cu 3d": 0.062, "Ga 4s": 0.05, "Ga 4p": 0.26}}, "ground_state": {"method": "r²SCAN", "program": "our DFT code", "energy_above_hull_meV_per_atom": 2, "magnetic_order": "none"}, "notes_on_the_results": {"notes": ["Within 1.5 eV of the Fermi level the density of states, per eV and atom and averaged over about 0.1 eV, is highest (0.66) at the lower end of that range. Within 1.5 eV of the Fermi level it is lowest (0.19) at +0.90 eV."]}, "run_times": {"this_property": ["Our DFT code, r²SCAN single point with density of states (8 atoms, 500 k-points, 3,240-point k-mesh for the density of states): 30 s on 16 vCPUs (AMD EPYC)."]}}